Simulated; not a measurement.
{"formula": "RuSi", "space_group": "Immm", "property": "orbital make-up of the electronic states", "method": {"name": "r²SCAN, with Löwdin's projections of the states", "program": "our DFT code", "known_error": "In our tests on 61 crystals, our DFT code and VASP agreed within 0.05 eV on a centre and 1 point on a share nine times in ten, but another choice of orbitals often changes a share by 10 to 60% of itself, and typically moves a centre by 0.1 eV, or by 0.3 for an early metal's d and 0.7 for a metal's p."}, "notes": ["Our DFT code projects the states on free atoms' orbitals, made orthogonal by Löwdin's method, and our own script averages over energy, so counts and shares are approximate.", "A shell's centre is the mean energy of the middle 80% of its filled states, over all its element's atoms, and its marks are the means around their 10% and 90% points. Its count includes its share of the bonds, so a formally empty shell has one too.", "Energies are from the Fermi level, and states are counted down to −12 eV, or −17 for Si 3p. A shell may have gaps between its marks, so its centre is a mean and needn't be a level. Weight in a distant band can pull a mark far out, and the centre too.", "Densities of states are of both spins, and are converged to about 5%, except beside narrow peaks and in dips. Those at the Fermi level are averaged over about 0.1 eV, so beside a steep edge they take in its tail.", "The rest of the states lies in shells that aren't named, such as most elements' outer s, or in no orbital, as between the atoms. Most metals' empty p shells aren't projected on, so their neighbours' counts and shares take in part of that weight."], "values": {"filled_shells": {"Ru 4d": {"electrons_per_atom": 7.5, "centre_eV": -3.1, "lower_mark_eV": -6.2, "upper_mark_eV": -0.8}, "Si 3p": {"electrons_per_atom": 2.6, "centre_eV": -4.92, "lower_mark_eV": -9.1, "upper_mark_eV": -1.8}}, "states_at_the_fermi_level_per_eV_per_atom": 0.38, "mean_states_per_eV_per_atom_in_ranges_from_the_fermi_level": {"−1.5 to 0 eV": 0.65, "−0.3 to 0 eV": 0.39, "0 to 0.3 eV": 0.42, "0 to 1.5 eV": 0.32}, "shares_at_the_fermi_level_percent": {"Ru 4d": 86, "Si 3p": 10, "the rest": 4}, "states_at_the_fermi_level_per_eV_per_atom_of_its_element": {"Ru 4d": 0.65, "Si 3p": 0.075}}, "structure": {"cell": {"a": 2.939, "b": 4.988, "c": 7.247}, "sites": [["Ru", "4i", 0, 0, 0.2909], ["Si", "4g", 0, 0.2436, 0]], "relaxed_in": "r²SCAN", "starting_structure": "a calculated one from the Alexandria database"}, "ground_state": {"method": "r²SCAN", "program": "our DFT code", "energy_above_hull_meV_per_atom": 45, "magnetic_order": "none"}, "notes_on_the_results": {"notes": ["Within 1.5 eV of the Fermi level the density of states, per eV and atom and averaged over about 0.1 eV, is highest (0.94) at −1.15 eV. Within 1.5 eV of the Fermi level it is lowest (0.20) at +1.15 eV.", "The remaining notes are on the crystal's structure and ground state.", "The crystal lies 45 meV per atom above another structure of this formula, one from the Materials Project in space group P2_13."]}, "run_times": {"this_property": ["Our DFT code, r²SCAN single point with density of states (4 atoms, 14×14×14 k-mesh, 26×26×26 k-mesh for the density of states): 16 s on 16 vCPUs (AMD EPYC)."]}}